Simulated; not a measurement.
{"material": "amorphous Hf₆₂Zr₃₃La₅ oxide", "nominal_atomic_percent": {"Hf": 20.84, "La": 1.68, "O": 66.39, "Zr": 11.09}, "how_its_cells_were_made": "The learned potential PET-MAD-S 1.6 cooled 6 melts of about 101 atoms (starting temperature 4300 to 4500 K) at 94 to 290 K/ps, with its pressure corrected to DFT's, to 45% of their starting temperature, and then to 300 K in a few ps. VASP, in r²SCAN+rVV10 without spin, then relaxed each glass's atoms and volume at 0 K. Springs kept the hot anions from pairing. So fast a quench leaves more disorder than a real glass has, and the composition may really crystallise or unmix.", "cell": "Number 2 of 6. One cell's values scatter about the glass's.", "atoms_in_the_cell": {"Hf": 21, "La": 2, "O": 67, "Zr": 11}, "structure": {"method": "A learned potential's quench, last relaxed in r²SCAN+rVV10 by our DFT code.", "cubic_cell_side_angstrom": 10.903, "positions_angstrom": {"Hf": [[3.13, 10.86, 7.37], [9.63, 1.53, 0.99], [0.29, 9.36, 2.07], [3.57, 4.86, 4.61], [8.0, 1.21, 4.05], [6.41, 6.26, 4.63], [1.77, 3.5, 2.28], [7.82, 9.15, 1.42], [4.78, 1.63, 5.18], [8.75, 9.24, 5.21], [8.77, 10.2, 9.4], [5.59, 10.14, 10.26], [10.72, 1.96, 8.69], [1.0, 8.52, 9.79], [7.2, 0.68, 7.12], [9.31, 4.13, 3.11], [9.45, 6.97, 7.99], [9.63, 6.51, 0.9], [6.54, 7.08, 9.53], [2.77, 9.1, 4.73], [4.6, 2.0, 1.92]], "La": [[3.2, 7.06, 1.64], [3.22, 7.23, 7.68]], "O": [[1.97, 8.74, 2.89], [4.48, 3.27, 8.54], [7.96, 10.16, 3.14], [7.45, 7.23, 7.8], [7.06, 2.18, 5.65], [9.96, 8.65, 9.05], [5.14, 5.9, 8.52], [1.83, 7.39, 5.37], [5.04, 5.66, 3.17], [9.4, 2.65, 4.63], [4.05, 10.8, 4.22], [0.94, 3.56, 9.14], [5.3, 3.52, 0.95], [2.34, 4.68, 6.16], [8.58, 6.53, 9.93], [9.73, 8.67, 0.87], [2.95, 1.74, 6.23], [7.61, 7.11, 1.54], [1.56, 10.53, 5.62], [2.6, 2.06, 1.05], [7.46, 4.94, 3.42], [3.69, 3.06, 3.38], [5.14, 0.68, 6.89], [9.62, 0.17, 4.94], [10.22, 8.54, 3.75], [8.36, 2.24, 2.34], [1.26, 2.35, 3.83], [0.71, 7.14, 0.69], [3.8, 9.18, 6.48], [4.45, 8.21, 3.82], [4.8, 6.07, 5.84], [10.37, 5.05, 10.62], [2.84, 5.04, 8.78], [4.8, 3.57, 5.66], [7.39, 8.92, 10.28], [10.75, 3.24, 1.8], [8.46, 9.98, 7.29], [2.62, 7.29, 10.08], [10.76, 0.34, 2.12], [6.95, 10.57, 5.29], [2.69, 4.77, 0.59], [8.27, 0.08, 0.47], [7.35, 3.56, 8.09], [4.45, 0.45, 0.65], [7.31, 5.05, 5.99], [9.75, 7.62, 6.07], [0.43, 2.56, 6.79], [9.04, 1.72, 7.52], [0.62, 6.79, 8.56], [9.52, 4.89, 7.94], [2.06, 5.31, 3.27], [8.44, 4.64, 1.13], [5.93, 1.3, 3.31], [5.06, 8.49, 9.38], [5.06, 6.35, 0.42], [9.38, 2.59, 10.16], [6.62, 4.94, 10.25], [1.89, 1.28, 8.7], [7.15, 8.09, 4.49], [9.97, 5.0, 5.07], [6.88, 0.28, 9.08], [1.97, 9.45, 8.41], [5.82, 9.44, 1.58], [4.03, 0.02, 9.22], [10.22, 5.95, 2.75], [10.49, 0.32, 9.9], [1.64, 9.85, 0.39]], "Zr": [[8.51, 4.37, 9.77], [2.58, 0.55, 10.54], [5.73, 9.7, 3.67], [4.42, 4.64, 10.14], [1.3, 5.48, 10.05], [6.51, 5.28, 1.55], [0.06, 6.71, 4.59], [0.48, 1.32, 5.21], [2.4, 3.34, 7.62], [5.75, 4.42, 7.25], [8.81, 3.68, 6.42]]}}, "density": {"method": "The volume that VASP's r²SCAN+rVV10 gave after the learned potential's quench.", "known_error": "It was 4% from the measured density (root mean square) in 45 oxide glasses and dense films.", "g_per_cm3": 7.82}, "thermal_conductivity": {"method": "Calculated by the harmonic theory of Allen and Feldman, in r²SCAN+rVV10 without spin, by our plane-wave PAW DFT code. That relaxed the cell's atoms again at its volume, to 0.003 eV/Å, and found its force constants by perturbation theory, at 500 eV and Γ. They were interpolated to 4×4×4 wavevectors, with the long-ranged forces of the Born charges. A mode's diffusivity sums its couplings to the others by the heat flux, and we gave that sum's delta function a Gaussian's standard deviation of 1.1 meV, which is four spacings of the lower half of the modes. The modes have Bose–Einstein statistics, and the structure is frozen at every temperature. Anharmonicity, the long free paths of sound waves, any electrons' heat and a film's interfaces are left out.", "known_error": "It usually reads low, and it failed its check on films. For about 55 bulk oxide glasses at room temperature, it gave a median 0.8 of the measured value, and 0.65 to 1.1 for eight in ten. About a quarter of those were measured as diffusivities, which we multiplied by our own heat capacities. For 19 oxide and nitride films the median was 0.8 too, but that range was 0.5 to 1.6, and it predicted the changes between one laboratory's films no better than assuming none. In–Zn and In–Ga–Zn oxides read 0.45 to 0.75, and no oxide of Hf or Zr could be checked. Other temperatures are nearly unchecked, and the cold values can be much lower still, as Si₃N₄'s was at 100 K.", "at_300_k_w_per_m_k": 0.82, "along_x_y_and_z_at_300_k_w_per_m_k": [0.801, 0.806, 0.853], "by_temperature_w_per_m_k": {"100 K": 0.394, "150 K": 0.553, "200 K": 0.672, "250 K": 0.758, "300 K": 0.82, "400 K": 0.897, "500 K": 0.939, "600 K": 0.965}}, "dielectric_response": {"method": "Perturbation theory in r²SCAN+rVV10 by our DFT code, on a shifted 2×2×2 mesh, with the ions' part from the harmonic modes at Γ. One soft mode can dominate that part in a cell.", "known_error": "These weren't themselves checked against measurements. In 356 oxide cells both constants were a median 2% above those of a method in VASP, whose static constant erred by about 25% against measured oxides. That one was 1.6 to 1.8 times too high for five of nine films with much La or Zr, and only 0.4 to 0.6 of the four highest measured constants, those of Nb₂O₅, SrTa₂O₆, LaLuO₃ and a bismuth borate.", "electronic_dielectric_constant": 4.4, "static_dielectric_constant": 19.1, "mean_born_charges_e": {"Hf": 4.96, "La": 4.36, "O": -2.5, "Zr": 4.97}}, "notes_on_the_results": {"remarks": ["1 of the 6 melts showed Bragg peaks at first, and ended amorphous only when cooled again, faster."]}, "run_times": ["r²SCAN+rVV10 relaxation, perturbation theory with a field and Allen–Feldman sums in our DFT code (101 atoms): 847 s on 16 vCPUs (AMD EPYC)."]}